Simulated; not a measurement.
{"formula": "La4Al", "space_group": "C2/m", "property": "magnetic moments under pressure", "method": {"name": "r²SCAN, from cells of slightly less and more volume with the shape and atoms relaxed, at 0 K", "program": "dft", "known_error": "In our tests of r²SCAN on three strongly magnetic metals, the net moment's fall with pressure was within 12% of the measured one in two of them, but three times too small in YFe₂, and in 29 crystals whose d ln m/d ln V was 1 or more, another meta-GGA found no magnetic order in half, and typically differed by a factor of two in the rest."}, "notes": ["The remaining notes are on the crystal's structure and ground state.", "r²SCAN can give a metal moments that are too large, or that the real one lacks, and can choose the wrong order."], "structure": {"cell": {"a": 12.183, "b": 5.422, "c": 10.557, "beta": 109.11}, "sites": [["La", "4i", 0.019, 0, 0.3387], ["La", "4i", 0.1246, 0, 0.0072], ["La", "4i", 0.3279, 0, 0.8006], ["La", "4i", 0.3371, 0, 0.4474], ["Al", "4i", 0.397, 0, 0.1647]], "relaxed_in": "r²SCAN", "starting_structure": "a calculated one from the Alexandria database"}, "values": {"log_moment_slope_with_log_volume": 3.23, "hydrostatic_bulk_modulus_GPa": 27.0}, "ground_state": {"method": "r²SCAN", "program": "dft", "energy_above_hull_meV_per_atom": 46, "magnetic_order": "ferromagnetic"}, "notes_on_the_results": {"notes": ["With 2% less and more volume (steps of 0.02 in ln V), and the shape and atoms relaxed, in the same magnetic order, the pressure changes by +0.55 and −0.53 GPa, which is a bulk modulus of 27.0 GPa. Each 1% of volume changes a by 0.22%, b by 0.31% and c by 0.35%, and the angles too.", "The integral of the spin density's size, which is 0.32 μB per atom, changes by −7.27% when squeezed and by +5.65% when stretched, so d ln m/d ln V is 3.23. The net moment changes by −0.024 and +0.014 μB per formula unit."]}, "run_times": {"this_property": ["r²SCAN relaxation in a fixed cell, 9 runs (10 atoms, 288 k-points, spin-polarised): from 81 s (1 step) to 5.6 min (5 steps) on 16 vCPUs (Intel Xeon), summing to 30 min."]}}